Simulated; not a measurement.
{"material": "β-AlGaO₃/β-Al₁.₅In₀.₅O₃ on β-AlGaO₃(010)", "family": "junctions of β-Ga₂O₃'s alloys", "design": {"substrate": "beta-AlGaO3", "face": "010", "first": "beta-AlGaO3", "second": "beta-Al1.5In0.5O3"}, "junction": "β-AlGaO₃/β-Al₁.₅In₀.₅O₃ on β-AlGaO₃(010)", "structure": "β-gallia", "substrate": "β-AlGaO₃", "face": "(010)", "method": {"program": "dft", "version": "0.2.0 for most permittivities and relaxations of superlattices", "settings": "PAW at 520 eV. Each layer is relaxed in r²SCAN as a strained bulk crystal. Its band edges are those of a dielectric-dependent hybrid, which is PBE0 with its share of exact exchange set once to the inverse of the layer's electronic permittivity in r²SCAN. r²SCAN adds the shifts from a finer k-mesh and from spin–orbit coupling. The potentials at the atoms of an r²SCAN superlattice line up the two layers, whose middles are held while the interfaces relax, and the barriers are the mean of its two interfaces'."}, "check_against_measurements": {"summary": "The barrier for electrons was compared with 10 measured junctions of β-(Al,Ga)₂O₃ on β-Ga₂O₃ (Bhuiyan et al., 2020, 2021 and 2023; Wakabayashi et al., 2018), each a valence offset from photoemission plus measured gaps, with up to 52% Al, which was rounded to eighths. Its mean error was 0.07 eV in a value and 0.12 eV in a change between two junctions, but nine of the ten come from one laboratory and are uncertain by 0.15 to 0.2 eV, and four are on (100), which isn't offered here since its calculated value depends by up to 0.2 eV on where the alloy's cell is cut. The barrier for holes, on which the type of alignment rests, failed its check, and the face's effect, alloys with In or more Al, other substrates and the gaps are unchecked.", "properties": {"barrier for electrons": {"bar": "met", "least_change_taken_as_resolved": "0.2 eV"}}, "failed": {"barrier for holes": "an error in a change of 0.133 eV, against a bar of 0.06 and 0.125 for predicting no change"}}, "warnings": "An alloy is one small ordered cell, the interfaces are undoped, and the atoms don't vibrate. Whether a layer could be grown, or would relax its strain, separate or take another structure, is untested.", "definitions": "The barrier for electrons is the second layer's conduction edge less the first's, and that for holes is the first's valence edge less the second's. Of the four methods, the last is the result, and the only one that the check against measurements speaks of. The substrate only sets the lattice in the plane. Strain is positive under tension, against a lattice that in an alloy is interpolated linearly between calculated ones.", "barriers_from_the_first_layer_into_the_second_eV": {"r²SCAN": {"electrons": -0.362, "holes": 0.18}, "HSE06": {"electrons": -0.451, "holes": 0.17}, "dielectric-dependent hybrid": {"electrons": -0.433, "holes": 0.236}, "that hybrid with spin–orbit coupling": {"electrons": -0.433, "holes": 0.237}}, "calculated_alignment": "staggered (type II)", "layers": [{"material": "β-AlGaO₃", "is_an_ordered_model_of_an_alloy": true, "strains_along_the_cell_vectors_in_the_plane_percent": [0.0, 0.0], "principal_strains_in_the_plane_percent": [-0.0, 0.0], "strain_along_the_growth_percent": -0.76, "mean_bonds_A": {"Al–O": 1.927, "Ga–O in tetrahedra": 1.84}, "electronic_permittivity_r2scan": 3.34, "share_of_exact_exchange": 0.3, "orbitals_of_the_edges_r2scan": {"valence": {"O 2p": 0.981, "Ga 4p": 0.007}, "conduction": {"O 2s": 0.31, "O 2p": 0.059, "Al 3s": 0.195, "Ga 4s": 0.426, "Ga 4p": 0.009}}, "gap_eV": {"r²SCAN": 3.986, "HSE06": 5.139, "dielectric-dependent hybrid": 6.405, "that hybrid with spin–orbit coupling": 6.405}, "structure_before_relaxing_A": {"symbols": ["O", "O", "O", "O", "O", "O", "O", "O", "O", "O", "O", "O", "Al", "Al", "Al", "Al", "Ga", "Ga", "Ga", "Ga"], "cell": [[5.714, 0.0, 0.0], [-2.896094, 11.677226, 0.0], [0.0, 0.0, 2.974]], "positions": [[0.150684, 1.926742, 0.0], [2.715958, 2.02016, 0.0], [0.032035, 5.791904, 0.0], [2.78587, 5.885322, 0.0], [0.101948, 9.657066, 0.0], [2.667221, 9.750483, 0.0], [4.233918, 0.046709, 1.487], [1.549995, 3.818453, 1.487], [4.115268, 3.911871, 1.487], [-1.297363, 7.765355, 1.487], [1.267911, 7.858773, 1.487], [-1.416012, 11.630517, 1.487], [2.935132, 3.970257, 0.0], [-0.117226, 7.706969, 0.0], [1.330821, 1.868356, 1.487], [1.487085, 9.80887, 1.487], [4.281982, 1.05095, 0.0], [-1.464076, 10.626275, 0.0], [-0.016029, 4.787663, 1.487], [2.833934, 6.889563, 1.487]]}, "structure_after_relaxing_A": {"symbols": ["O", "O", "O", "O", "O", "O", "O", "O", "O", "O", "O", "O", "Al", "Al", "Al", "Al", "Ga", "Ga", "Ga", "Ga"], "cell": [[5.714, 0.0, 0.0], [-2.896094, 11.677226, 0.0], [0.0, 0.0, 2.9515]], "positions": [[0.190541, 1.925384, -0.0], [2.701539, 2.04599, 0.0], [0.028913, 5.857295, -0.0], [2.788993, 5.81993, 0.0], [0.116366, 9.631236, -0.0], [2.627364, 9.751842, -0.0], [4.23704, -0.018682, 1.47575], [1.564414, 3.792623, 1.47575], [4.075411, 3.913229, 1.47575], [-1.257506, 7.763997, 1.47575], [1.253492, 7.884603, 1.47575], [-1.419134, 11.695908, 1.47575], [2.910021, 3.966906, -0.0], [-0.092116, 7.71032, 0.0], [1.355932, 1.871707, 1.47575], [1.461974, 9.805519, 1.47575], [4.291152, 1.06268, 0.0], [-1.473246, 10.614546, -0.0], [-0.025199, 4.775933, 1.47575], [2.843104, 6.901293, 1.47575]]}}, {"material": "β-Al₁.₅In₀.₅O₃", "is_an_ordered_model_of_an_alloy": true, "strains_along_the_cell_vectors_in_the_plane_percent": [-1.0, -2.05], "principal_strains_in_the_plane_percent": [-2.68, -0.74], "strain_along_the_growth_percent": 1.75, "mean_bonds_A": {"In–O": 2.123, "Al–O": 1.959, "Al–O in tetrahedra": 1.766}, "electronic_permittivity_r2scan": 3.22, "share_of_exact_exchange": 0.311, "orbitals_of_the_edges_r2scan": {"valence": {"O 2p": 0.968, "Al 3p": 0.02}, "conduction": {"O 2s": 0.29, "O 2p": 0.094, "In 5s": 0.297, "In 5p": 0.022, "Al 3s": 0.289, "Al 3p": 0.008}}, "gap_eV": {"r²SCAN": 3.804, "HSE06": 4.858, "dielectric-dependent hybrid": 6.208, "that hybrid with spin–orbit coupling": 6.21}, "structure_before_relaxing_A": {"symbols": ["O", "O", "O", "O", "O", "O", "O", "O", "O", "O", "O", "O", "In", "In", "Al", "Al", "Al", "Al", "Al", "Al"], "cell": [[5.714, 0.0, 0.0], [-2.896094, 11.677226, 0.0], [0.0, 0.0, 3.06671]], "positions": [[0.150684, 1.926742, 0.0], [2.715958, 2.02016, 0.0], [0.032035, 5.791904, 0.0], [2.78587, 5.885322, 0.0], [0.101948, 9.657066, 0.0], [2.667221, 9.750483, 0.0], [4.233918, 0.046709, 1.533355], [1.549995, 3.818453, 1.533355], [4.115268, 3.911871, 1.533355], [-1.297363, 7.765355, 1.533355], [1.267911, 7.858773, 1.533355], [-1.416012, 11.630517, 1.533355], [2.935132, 3.970257, 0.0], [-0.117226, 7.706969, 0.0], [1.330821, 1.868356, 1.533355], [1.487085, 9.80887, 1.533355], [4.281982, 1.05095, 0.0], [-1.464076, 10.626275, 0.0], [-0.016029, 4.787663, 1.533355], [2.833934, 6.889563, 1.533355]]}, "structure_after_relaxing_A": {"symbols": ["O", "O", "O", "O", "O", "O", "O", "O", "O", "O", "O", "O", "In", "In", "Al", "Al", "Al", "Al", "Al", "Al"], "cell": [[5.714, 0.0, 0.0], [-2.896094, 11.677226, 0.0], [0.0, 0.0, 3.087971]], "positions": [[0.146644, 1.73918, 0.0], [2.671126, 1.804093, 0.0], [0.066295, 5.582019, 0.0], [2.751611, 6.095207, 0.0], [0.146779, 9.873133, 0.0], [2.671261, 9.938046, 0.0], [4.259117, 0.111905, 1.543985], [1.399385, 3.63595, 1.543985], [4.23399, 3.84569, 1.543985], [-1.416084, 7.831536, 1.543985], [1.418521, 8.041276, 1.543985], [-1.441211, 11.565321, 1.543985], [2.877002, 3.947774, 0.0], [-0.059096, 7.729451, 0.0], [1.27219, 1.703858, 1.543985], [1.545716, 9.973368, 1.543985], [4.266195, 0.977439, 0.0], [-1.44829, 10.699787, 0.0], [0.001074, 4.697208, 1.543985], [2.816831, 6.980017, 1.543985]]}}], "superlattice": {"thicknesses_A": {"β-Al₁.₅In₀.₅O₃": 10.8, "β-AlGaO₃": 10.3}, "atoms_held": [2, 5, 9, 12, 16, 19, 22, 25, 29, 32, 36, 39, 44, 47, 50, 53, 58, 61, 64, 67, 71, 74, 78, 81, 85, 88, 93, 96, 100, 103, 107, 110, 113, 116, 121, 124, 127, 130, 135, 138], "structure_before_relaxing_A": {"symbols": ["O", "O", "O", "O", "O", "O", "O", "O", "O", "O", "O", "O", "O", "O", "O", "O", "O", "O", "O", "O", "O", "O", "O", "O", "O", "O", "O", "O", "O", "O", "O", "O", "O", "O", "O", "O", "O", "O", "O", "O", "O", "O", "In", "In", "In", "In", "In", "In", "In", "Al", "Al", "Al", "Al", "Al", "Al", "Al", "Al", "Al", "Al", "Al", "Al", "Al", "Al", "Al", "Al", "Al", "Al", "Al", "Al", "Al", "O", "O", "O", "O", "O", "O", "O", "O", "O", "O", "O", "O", "O", "O", "O", "O", "O", "O", "O", "O", "O", "O", "O", "O", "O", "O", "O", "O", "O", "O", "O", "O", "O", "O", "O", "O", "O", "O", "O", "O", "O", "O", "Al", "Al", "Al", "Al", "Al", "Al", "Al", "Al", "Al", "Al", "Al", "Al", "Al", "Al", "Ga", "Ga", "Ga", "Ga", "Ga", "Ga", "Ga", "Ga", "Ga", "Ga", "Ga", "Ga", "Ga", "Ga"], "cell": [[5.714, 0.0, 0.0], [-2.896094, 11.677226, 0.0], [0.0, 0.0, 21.138148]], "positions": [[0.146644, 1.73918, 0.0], [0.146644, 1.73918, 3.087971], [0.146644, 1.73918, 6.175942], [0.146644, 1.73918, 9.263913], [2.671126, 1.804093, 3.087971], [2.671126, 1.804093, 6.175942], [2.671126, 1.804093, 9.263913], [0.066295, 5.582019, 0.0], [0.066295, 5.582019, 3.087971], [0.066295, 5.582019, 6.175942], [0.066295, 5.582019, 9.263913], [2.751611, 6.095207, 3.087971], [2.751611, 6.095207, 6.175942], [2.751611, 6.095207, 9.263913], [0.146779, 9.873133, 0.0], [0.146779, 9.873133, 3.087971], [0.146779, 9.873133, 6.175942], [0.146779, 9.873133, 9.263913], [2.671261, 9.938046, 3.087971], [2.671261, 9.938046, 6.175942], [2.671261, 9.938046, 9.263913], [4.259117, 0.111905, 1.543985], [4.259117, 0.111905, 4.631956], [4.259117, 0.111905, 7.719927], [1.399385, 3.63595, 1.543985], [1.399385, 3.63595, 4.631956], [1.399385, 3.63595, 7.719927], [1.399385, 3.63595, 10.807898], [4.23399, 3.84569, 1.543985], [4.23399, 3.84569, 4.631956], [4.23399, 3.84569, 7.719927], [-1.416084, 7.831536, 1.543985], [-1.416084, 7.831536, 4.631956], [-1.416084, 7.831536, 7.719927], [-1.416084, 7.831536, 10.807898], [1.418521, 8.041276, 1.543985], [1.418521, 8.041276, 4.631956], [1.418521, 8.041276, 7.719927], [-1.441211, 11.565321, 1.543985], [-1.441211, 11.565321, 4.631956], [-1.441211, 11.565321, 7.719927], [-1.441211, 11.565321, 10.807898], [2.877002, 3.947774, 0.0], [2.877002, 3.947774, 3.087971], [2.877002, 3.947774, 6.175942], [2.877002, 3.947774, 9.263913], [-0.059096, 7.729451, 3.087971], [-0.059096, 7.729451, 6.175942], [-0.059096, 7.729451, 9.263913], [1.27219, 1.703858, 1.543985], [1.27219, 1.703858, 4.631956], [1.27219, 1.703858, 7.719927], [1.545716, 9.973368, 1.543985], [1.545716, 9.973368, 4.631956], [1.545716, 9.973368, 7.719927], [1.545716, 9.973368, 10.807898], [4.266195, 0.977439, 0.0], [4.266195, 0.977439, 3.087971], [4.266195, 0.977439, 6.175942], [4.266195, 0.977439, 9.263913], [-1.44829, 10.699787, 3.087971], [-1.44829, 10.699787, 6.175942], [-1.44829, 10.699787, 9.263913], [0.001074, 4.697208, 1.543985], [0.001074, 4.697208, 4.631956], [0.001074, 4.697208, 7.719927], [2.816831, 6.980017, 1.543985], [2.816831, 6.980017, 4.631956], [2.816831, 6.980017, 7.719927], [2.816831, 6.980017, 10.807898], [0.190541, 1.925384, 12.283648], [0.190541, 1.925384, 15.235149], [0.190541, 1.925384, 18.186648], [2.701539, 2.04599, 12.283648], [2.701539, 2.04599, 15.235149], [2.701539, 2.04599, 18.186648], [2.701539, 2.04599, -0.0], [0.028913, 5.857295, 12.283648], [0.028913, 5.857295, 15.235149], [0.028913, 5.857295, 18.186648], [2.788993, 5.81993, 12.283648], [2.788993, 5.81993, 15.235149], [2.788993, 5.81993, 18.186648], [2.788993, 5.81993, -0.0], [0.116366, 9.631236, 12.283648], [0.116366, 9.631236, 15.235149], [0.116366, 9.631236, 18.186648], [2.627364, 9.751842, 12.283648], [2.627364, 9.751842, 15.235149], [2.627364, 9.751842, 18.186648], [2.627364, 9.751842, -0.0], [1.340946, 11.658544, 10.807898], [1.340946, 11.658544, 13.759398], [1.340946, 11.658544, 16.710898], [1.340946, 11.658544, 19.662399], [1.564414, 3.792623, 13.759398], [1.564414, 3.792623, 16.710898], [1.564414, 3.792623, 19.662399], [4.075411, 3.913229, 10.807898], [4.075411, 3.913229, 13.759398], [4.075411, 3.913229, 16.710898], [4.075411, 3.913229, 19.662399], [-1.257506, 7.763997, 13.759398], [-1.257506, 7.763997, 16.710898], [-1.257506, 7.763997, 19.662399], [1.253492, 7.884603, 10.807898], [1.253492, 7.884603, 13.759398], [1.253492, 7.884603, 16.710898], [1.253492, 7.884603, 19.662399], [1.47696, 0.018682, 13.759398], [1.47696, 0.018682, 16.710898], [1.47696, 0.018682, 19.662399], [2.910021, 3.966906, 12.283648], [2.910021, 3.966906, 15.235149], [2.910021, 3.966906, 18.186648], [-0.092116, 7.71032, 12.283648], [-0.092116, 7.71032, 15.235149], [-0.092116, 7.71032, 18.186648], [-0.092116, 7.71032, -0.0], [1.355932, 1.871707, 10.807898], [1.355932, 1.871707, 13.759398], [1.355932, 1.871707, 16.710898], [1.355932, 1.871707, 19.662399], [1.461974, 9.805519, 13.759398], [1.461974, 9.805519, 16.710898], [1.461974, 9.805519, 19.662399], [4.291152, 1.06268, 12.283648], [4.291152, 1.06268, 15.235149], [4.291152, 1.06268, 18.186648], [-1.473246, 10.614546, 12.283648], [-1.473246, 10.614546, 15.235149], [-1.473246, 10.614546, 18.186648], [-1.473246, 10.614546, -0.0], [-0.025199, 4.775933, 10.807898], [-0.025199, 4.775933, 13.759398], [-0.025199, 4.775933, 16.710898], [-0.025199, 4.775933, 19.662399], [2.843104, 6.901293, 13.759398], [2.843104, 6.901293, 16.710898], [2.843104, 6.901293, 19.662399]]}, "structure_after_relaxing_A": {"symbols": ["O", "O", "O", "O", "O", "O", "O", "O", "O", "O", "O", "O", "O", "O", "O", "O", "O", "O", "O", "O", "O", "O", "O", "O", "O", "O", "O", "O", "O", "O", "O", "O", "O", "O", "O", "O", "O", "O", "O", "O", "O", "O", "In", "In", "In", "In", "In", "In", "In", "Al", "Al", "Al", "Al", "Al", "Al", "Al", "Al", "Al", "Al", "Al", "Al", "Al", "Al", "Al", "Al", "Al", "Al", "Al", "Al", "Al", "O", "O", "O", "O", "O", "O", "O", "O", "O", "O", "O", "O", "O", "O", "O", "O", "O", "O", "O", "O", "O", "O", "O", "O", "O", "O", "O", "O", "O", "O", "O", "O", "O", "O", "O", "O", "O", "O", "O", "O", "O", "O", "Al", "Al", "Al", "Al", "Al", "Al", "Al", "Al", "Al", "Al", "Al", "Al", "Al", "Al", "Ga", "Ga", "Ga", "Ga", "Ga", "Ga", "Ga", "Ga", "Ga", "Ga", "Ga", "Ga", "Ga", "Ga"], "cell": [[5.714, 0.0, 0.0], [-2.896094, 11.677226, 0.0], [0.0, 0.0, 21.138148]], "positions": [[0.132002, 1.801233, 0.046047], [0.137238, 1.751633, 3.102724], [0.146644, 1.73918, 6.175942], [0.141942, 1.807434, 9.252685], [2.674302, 1.832285, 3.090064], [2.671126, 1.804093, 6.175942], [2.686917, 1.846832, 9.260699], [0.050765, 5.820994, 0.115559], [0.096644, 5.605789, 3.125491], [0.066295, 5.582019, 6.175942], [0.045122, 5.587444, 9.185653], [2.807628, 6.146902, 3.071732], [2.751611, 6.095207, 6.175942], [2.791422, 6.130497, 9.247942], [0.126648, 9.668461, 0.032972], [0.136984, 9.853718, 3.081582], [0.146779, 9.873133, 6.175942], [0.128631, 9.827935, 9.272641], [2.672584, 9.880173, 3.083919], [2.671261, 9.938046, 6.175942], [2.677428, 9.868349, 9.252715], [4.24803, 0.067539, 1.571046], [4.259117, 0.111905, 4.631956], [4.262792, 0.097458, 7.718077], [1.416635, 3.684625, 1.538778], [1.399385, 3.63595, 4.631956], [1.426631, 3.643519, 7.731178], [1.517387, 3.712167, 10.902892], [4.297592, 3.865697, 1.55502], [4.23399, 3.84569, 4.631956], [4.236393, 3.812454, 7.726092], [-1.317948, 7.814846, 1.358937], [-1.416084, 7.831536, 4.631956], [-1.422887, 7.866436, 7.72319], [-1.366134, 7.760419, 10.994233], [1.342187, 7.978613, 1.451445], [1.418521, 8.041276, 4.631956], [1.390832, 8.033945, 7.733141], [-1.446942, 11.605207, 1.61292], [-1.441211, 11.565321, 4.631956], [-1.443892, 11.576541, 7.717739], [-1.430115, 11.629769, 10.717551], [2.958242, 3.965545, -0.009511], [2.893094, 3.988911, 3.071285], [2.877002, 3.947774, 6.175942], [2.924354, 3.999485, 9.309079], [-0.088109, 7.717442, 3.043827], [-0.059096, 7.729451, 6.175942], [-0.117578, 7.693568, 9.320218], [1.274517, 1.753673, 1.577606], [1.27219, 1.703858, 4.631956], [1.286714, 1.727713, 7.713374], [1.492577, 9.906969, 1.569976], [1.545716, 9.973368, 4.631956], [1.53698, 9.945935, 7.70979], [1.496308, 9.883883, 10.754523], [4.273362, 0.983802, 0.067294], [4.258527, 0.987742, 3.093651], [4.266195, 0.977439, 6.175942], [4.275684, 1.001005, 9.233108], [-1.461632, 10.681891, 3.108407], [-1.44829, 10.699787, 6.175942], [-1.459028, 10.67747, 9.232766], [0.03629, 4.781765, 1.557905], [0.001074, 4.697208, 4.631956], [0.005275, 4.667609, 7.68895], [2.84805, 7.047244, 1.531639], [2.816831, 6.980017, 4.631956], [2.810203, 7.004701, 7.70885], [2.818614, 6.942182, 10.830105], [0.20568, 1.855895, 12.266101], [0.190541, 1.925384, 15.235149], [0.192253, 1.864298, 18.185125], [2.695755, 2.011645, 12.298043], [2.701539, 2.04599, 15.235149], [2.696135, 2.028606, 18.18411], [2.686867, 1.840089, 0.047702], [0.053386, 5.877451, 12.266717], [0.028913, 5.857295, 15.235149], [0.064947, 5.8936, 18.173179], [2.765627, 5.827522, 12.202056], [2.788993, 5.81993, 15.235149], [2.79133, 5.839106, 18.21957], [2.77129, 6.036361, 0.115121], [0.118457, 9.654017, 12.281287], [0.116366, 9.631236, 15.235149], [0.117514, 9.644467, 18.18862], [2.611973, 9.819952, 12.266161], [2.627364, 9.751842, 15.235149], [2.615858, 9.756483, 18.20721], [2.611609, 9.817057, 0.050808], [1.351741, 11.721686, 10.717145], [1.335856, 11.669139, 13.752579], [1.340946, 11.658544, 16.710898], [1.335375, 11.689291, 19.735246], [1.557045, 3.791925, 13.761331], [1.564414, 3.792623, 16.710898], [1.506376, 3.745138, 19.561311], [4.148711, 3.851598, 10.988033], [4.070529, 3.936226, 13.780966], [4.075411, 3.913229, 16.710898], [4.192922, 3.899834, 19.471026], [-1.264009, 7.749224, 13.787194], [-1.257506, 7.763997, 16.710898], [-1.219735, 7.763848, 19.655511], [1.341676, 7.933952, 10.898307], [1.259902, 7.888059, 13.76369], [1.253492, 7.884603, 16.710898], [1.253895, 7.914353, 19.680383], [1.481396, 0.003184, 13.751795], [1.47696, 0.018682, 16.710898], [1.466696, -0.024636, 19.684905], [2.889914, 3.938457, 12.339414], [2.910021, 3.966906, 15.235149], [2.905401, 3.955655, 18.138196], [-0.085972, 7.744357, 12.339772], [-0.092116, 7.71032, 15.235149], [-0.079356, 7.735261, 18.170844], [-0.063886, 7.748403, -0.012008], [1.324298, 1.784384, 10.753794], [1.35542, 1.844393, 13.749467], [1.355932, 1.871707, 16.710898], [1.30833, 1.806813, 19.686396], [1.465991, 9.827654, 13.751982], [1.461974, 9.805519, 16.710898], [1.456459, 9.846527, 19.697172], [4.285764, 1.048563, 12.250675], [4.291152, 1.06268, 15.235149], [4.276983, 1.0444, 18.21132], [-1.468563, 10.62753, 12.250713], [-1.473246, 10.614546, 15.235149], [-1.481246, 10.614402, 18.188737], [-1.467511, 10.62422, 0.06499], [-0.006052, 4.741902, 10.82926], [-0.027275, 4.789419, 13.750904], [-0.025199, 4.775933, 16.710898], [0.016001, 4.847322, 19.663973], [2.840399, 6.875973, 13.731163], [2.843104, 6.901293, 16.710898], [2.857126, 6.969229, 19.674967]]}}, "run_times": ["r²SCAN relaxation of a strained layer in the DFT code, 2 runs (20 atoms): 23 s each on 16 vCPUs (AMD EPYC).", "r²SCAN bands and permittivity of a strained layer in the DFT code, 2 runs (20 atoms): 113 to 120 s each on 16 vCPUs (Intel Xeon).", "r²SCAN, HSE06, dielectric-dependent hybrid and spin–orbit levels of a strained layer in the DFT code, 2 runs (20 atoms): 43 s each on 16 vCPUs (AMD EPYC).", "r²SCAN relaxation of the superlattice (140 atoms): 100 s on 16 vCPUs (AMD EPYC)."]}